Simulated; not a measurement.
{"formula": "Sr3O2(PO4)", "space_group": "Cmc2_1", "property": "dielectric response", "method": {"name": "r²SCAN finite displacements for the vibrations and the Born charges, by forces and Berry phases, and HSE06 perturbation theory for the electronic permittivity, at 0 K, in its magnetic order and averaged over that order's domains", "program": "dft", "known_error": "In our tests of this method on magnetic insulators in which HSE06 gave a value, most of them with a U, the electronic permittivity was typically 5% from the measured one (12 crystals, whose mean errors reached 10%), and the static one typically 7% (15, many measured at room temperature, whose mean errors reached 21%)."}, "notes": ["Perturbation theory here doesn't take r²SCAN with spin, so the electronic permittivity is HSE06's, on the same structure.", "The indices and the reflectance, at normal incidence, hold well below the gap and above the vibrations, and the polarisability is by Clausius and Mossotti's relation. A single permittivity is a mean over directions, and the single index and the reflectance follow from the mean electronic permittivity. The principal indices are listed lowest first, and the birefringence is their spread.", "Tensors have x along a and y in the plane of a and b, and a Born tensor is that of the atom at its site's listed position, with a row for each direction of the field. An element's sites are numbered in the structure's order.", "The listed frequencies are harmonic, at Γ and transverse, with each degenerate set given once. Stability away from Γ wasn't calculated.", "The static permittivity is for a cell that keeps its shape, so it leaves out any part from a piezoelectric strain.", "The remaining notes are on the crystal's structure and ground state.", "Where the moments lie on non-metals, the gap in r²SCAN can be far narrower than a hybrid functional's.", "r²SCAN can choose the wrong magnetic order, or give one to a crystal that really has none."], "caution": "The crystal's structure or ground state is in some doubt; see the notes after the results.", "structure": {"cell": {"a": 9.858, "b": 12.393, "c": 5.258}, "sites": [["Sr", "4a", 0, 0.1047, 0], ["Sr", "8b", 0.1942, 0.3881, 0.0348], ["P", "4a", 0, 0.3037, 0.5776], ["O", "4a", 0, 0.2958, 0.284], ["O", "4a", 0, 0.4223, 0.6714], ["O", "8b", 0.1276, 0.2471, 0.688], ["O", "8b", 0.1633, 0.0084, 0.2691]], "relaxed_in": "r²SCAN", "starting_structure": "a calculated one from the Alexandria database"}, "values": {"static_permittivity": 10.1, "electronic_permittivity": 4.64, "ionic_permittivity": 5.5, "refractive_index": 2.15, "principal_refractive_indices": [1.628, 1.643, 2.925], "birefringence": 1.297, "reflectance_below_the_gap": 0.134, "electronic_polarisability_Å3_per_formula_unit": 21.0, "static_permittivity_tensor": [[8.03, 0, 0], [0, 8.48, 0], [0, 0, 13.9]], "electronic_permittivity_tensor": [[2.7, 0, 0], [0, 2.65, 0], [0, 0, 8.56]], "born_charges_e": [{"site": "Sr1", "mean": 2.33, "tensor": [[2.25, 0, 0], [0, 2.31, -0.24], [0, -0.07, 2.44]]}, {"site": "Sr2", "mean": 2.45, "tensor": [[2.58, 0.33, 0.16], [0.28, 2.36, -0.05], [0.05, 0, 2.4]]}, {"site": "P", "mean": 3.24, "tensor": [[3.09, 0, 0], [0, 3.15, -0.04], [0, 0.03, 3.46]]}, {"site": "O1", "mean": -1.79, "tensor": [[-1.39, 0, 0], [0, -1.35, 0.06], [0, -0.01, -2.64]]}, {"site": "O2", "mean": -1.71, "tensor": [[-1.45, 0, 0], [0, -2.2, -0.31], [0, -0.24, -1.48]]}, {"site": "O3", "mean": -1.76, "tensor": [[-2.04, 0.41, -0.3], [0.44, -1.74, 0.1], [-0.26, 0.1, -1.51]]}, {"site": "O4", "mean": -1.71, "tensor": [[-1.79, -0.04, -0.03], [-0.05, -1.57, -0.11], [-0.04, -0.1, -1.78]]}], "infrared_active_frequencies_cm-1": [85, 99, 100, 101, 115, 125, 126, 128, 143, 149, 155, 171, 176, 179, 194, 207, 210, 212, 219, 240, 252, 260, 334, 343, 359, 359, 369, 398, 408, 419, 426, 441, 555, 556, 570, 572, 578, 915, 915, 983, 984, 1001, 1015, 1022], "permittivity_that_each_adds": [0.53, 0.15, 0.09, 0.04, 0.0, 0.15, 0.06, 0.0, 0.44, 0.78, 0.47, 0.24, 0.01, 0.13, 0.15, 0.21, 0.04, 0.05, 0.01, 0.12, 0.0, 0.56, 0.1, 0.18, 0.05, 0.19, 0.29, 0.0, 0.0, 0.08, 0.01, 0.02, 0.02, 0.01, 0.03, 0.03, 0.01, 0.0, 0.0, 0.09, 0.08, 0.08, 0.0, 0.02], "other_optical_frequencies_cm-1": [66, 95, 123, 138, 169, 174, 218, 311, 330, 410, 431, 566, 1021], "highest_polar_longitudinal_frequency_cm-1": 1037}, "ground_state": {"method": "r²SCAN", "program": "dft", "energy_above_hull_meV_per_atom": 101, "magnetic_order": "antiferromagnetic"}, "notes_on_the_results": {"notes": ["Of the 5.50 that the ions add to the mean permittivity, 0.78 comes from the vibration at 149 cm⁻¹ (kinetic energy 46% O, 36% Sr and 17% P), 0.56 from that at 260 cm⁻¹ (85% O and 15% Sr) and 0.53 from that at 85 cm⁻¹ (82% Sr and 14% O). The polar vibrations' mean frequency, weighted by what each adds and taken over inverse squares, is 154 cm⁻¹.", "The lowest optical vibration's kinetic energy is 90% Sr, and the highest one's 55% O and 45% P.", "For comparison, the crystal was relaxed again and calculated wholly in PBEsol. Its volume there is 1.6% smaller. Its gap on the k-mesh is then 0.70 eV. That gives a mean electronic permittivity of 13.83 and a static one of 19.5, with the lowest vibration at 67 cm⁻¹. That relaxation, and any run in PBEsol with phonons or Berry phases, count in this record's times, but not in its values.", "The remaining notes are on the crystal's structure and ground state.", "In its magnetic order, a distortion strains the crystal by up to 0.4% and shifts atoms by up to 0.08 Å, which is averaged out in the structure that is given."]}, "run_times": {"this_property": ["r²SCAN finite-difference Γ-point phonons with their ground state (40 atoms, 3×3×3 k-mesh, spin-polarised): 33 min on 16 vCPUs (Intel Xeon).", "r²SCAN single point with Berry-phase polarisation, 69 runs (40 atoms, 3×3×3 k-mesh, spin-polarised): 12 to 77 s each on 16 vCPUs, summing to 40 min.", "HSE06 single point (40 atoms, 2×2×2 k-mesh, spin-polarised): 43 s on 16 vCPUs (Intel Xeon).", "HSE06 DFPT permittivity and Born charges with their ground state (40 atoms, 2×2×2 k-mesh, further k-points of its own for the field's response, spin-polarised): 7.0 min on 32 vCPUs (AMD EPYC).", "PBEsol single point, 2 runs (40 atoms, spin-polarised): 8 s (16 k-points) and 60 s (4×4×4 k-mesh) on 16 vCPUs.", "PBEsol relaxation (40 atoms, 3×3×3 k-mesh, spin-polarised, 6 steps): 69 s on 16 vCPUs (Intel Xeon).", "PBEsol single point with band energies, 2 runs (40 atoms, 4×4×4 k-mesh, spin-polarised): 42 s (bands at 31 k-points) and 55 s (bands at 77 k-points) on 16 vCPUs (AMD EPYC).", "PBEsol DFPT Γ-point phonons, permittivity and Born charges with their ground state (40 atoms, 4×4×4 k-mesh, 8×8×8 k-mesh for the field's response in a reduced basis, spin-polarised): 2.8 h on 32 vCPUs (AMD EPYC).", "Together these used 115 vCPU-hours."]}}